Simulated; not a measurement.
{"formula": "BaCdV2O7", "space_group": "Pnma", "property": "effective masses", "method": {"name": "r²SCAN without spin–orbit coupling or phonons, as the bare bands' conductivity masses, averaged over each edge's carriers at 300 K", "program": "The DFT code and BoltzTraP2 26.3.1"}, "notes": ["A carrier's mass is the harmonic mean over directions.", "The distance to the next band is the least at one k-point, among the states within 0.1 eV of the edge.", "The remaining notes are on the crystal's structure and ground state.", "In our tests on thirteen oxides of pentavalent V, the gap in r²SCAN was from 13% narrower than the measured one to 30% wider, and more often wider."], "caution": "Some of these results are doubtful; see the notes after them.", "structure": {"cell": {"a": 15.404, "b": 5.699, "c": 7.437}, "sites": [["Ba", "4c", 0.2133, 0.25, 0.1425], ["Cd", "4c", 0.4489, 0.25, 0.3823], ["V", "4c", 0.1413, 0.25, 0.6656], ["V", "4c", 0.44, 0.25, 0.8022], ["O", "4c", 0.0354, 0.25, 0.5607], ["O", "4c", 0.2231, 0.25, 0.5214], ["O", "4c", 0.3492, 0.25, 0.9178], ["O", "8d", 0.0578, 0.5108, 0.1615], ["O", "8d", 0.1509, 0.0111, 0.8005]], "relaxed_in": "r²SCAN", "starting_structure": "a calculated one from the Materials Project"}, "values": {"electron_mass_mₑ": 6.4, "electron_masses_by_direction_mₑ": {"along b": 3.2, "along c": 8.1, "along a": 33}, "electron_density_of_states_mass_mₑ": 7.1, "effective_density_of_conduction_states_at_300_K_per_cm3": 4.7e+20, "conduction_bottom_at": "Γ", "distance_to_the_next_conduction_band_eV": 0.0, "hole_mass_mₑ": 3.5, "hole_masses_by_direction_mₑ": {"along b": 1.6, "along a": 5.6, "along c": 19}, "hole_density_of_states_mass_mₑ": 5.2, "effective_density_of_valence_states_at_300_K_per_cm3": 3e+20, "valence_top_at": "Γ", "distance_to_the_next_valence_band_eV": 0.0}, "ground_state": {"method": "r²SCAN", "program": "dft", "energy_above_hull_meV_per_atom": 2, "magnetic_order": "none"}, "notes_on_the_results": {"on_the_method": {"known_error": "We have no test on bands as narrow as its electrons' and holes', whose masses depend strongly on the functional, and whose real carriers often hop as small polarons."}}, "run_times": {"this_property": ["r²SCAN single point with band energies, 5 runs (44 atoms, 18 k-points): from 24 s (bands at 24 k-points) to 3.2 min (bands at 320 k-points) on 16 vCPUs, summing to 6.1 min.", "r²SCAN single point with band energies (44 atoms, 18 k-points, bands at 1 k-point): 36 s on 4 vCPUs (Intel Xeon).", "BoltzTraP2, band interpolation and Boltzmann transport (44 atoms, 22 bands, 253 irreducible k-points): 6 s on 4 vCPUs (AMD EPYC).", "Together these used 1.7 vCPU-hours."]}}